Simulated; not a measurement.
{"formula": "Ni2Rh3Pt4", "space_group": "C2/m", "property": "electric field gradients and quadrupole couplings", "method": {"name": "r²SCAN", "program": "our DFT code", "known_error": "These runs use our DFT code's usual PAW data, as the ground state did."}, "notes": ["The gradients are for atoms at rest. Vzz is the tensor's principal value of largest size. A coupling is the size of eQVzz/h, for the isotope's tabulated quadrupole moment Q (Stone, IAEA, INDC(NDS)-0833, 2021). A site's number counts its element's sites in the structure's order.", "Spin–orbit coupling is left out, which can move the gradients at and beside Pt. In our tests it moved some heavy elements' by next to nothing, and Bi's in Bi₂Se₃ by over half.", "The gradients are those of the magnetic state, whose order, uneven filling of the orbitals or slight distortion can give a site a gradient or an asymmetry that the structure's symmetry forbids. Where it makes a site's atoms differ, the largest is given. An NQR line leaves out the hyperfine field of that order, which would split it.", "The remaining notes are on the crystal's structure and ground state.", "The magnetic orders were compared without spin–orbit coupling, which is strong on Rh, and can change which is lowest.", "r²SCAN can give a metal moments that are too large, or that the real one lacks, and can choose the wrong order."], "caution": "Some of these results are doubtful; see the notes after them.", "values": {"sites": {"Ni": {"Vzz_1e21_V_per_m2": -0.88, "asymmetry": 0.89, "isotope": "61Ni", "quadrupole_coupling_size_MHz": 3.45, "highest_NQR_line_MHz": 1.94}, "Rh1": {"Vzz_1e21_V_per_m2": -1.79, "asymmetry": 0.69}, "Rh2": {"Vzz_1e21_V_per_m2": -1.07, "asymmetry": 0.84}, "Pt1": {"Vzz_1e21_V_per_m2": -2.38, "asymmetry": 0.84, "Vzz_axis": "at 56° to its shortest bond (to Rh)"}, "Pt2": {"Vzz_1e21_V_per_m2": 1.02, "asymmetry": 0.41, "Vzz_axis": "along a"}}}, "structure": {"cell": {"a": 8.559, "b": 3.803, "c": 8.109, "beta": 108.16}, "sites": [["Ni", "4i", 0.3342, 0, 0.7766], ["Rh", "2a", 0, 0, 0], ["Rh", "4i", 0.331, 0, 0.448], ["Pt", "4i", 0.0005, 0, 0.3299], ["Pt", "4i", 0.3308, 0, 0.112]], "relaxed_in": "r²SCAN", "starting_structure": "a calculated one from the Alexandria database"}, "ground_state": {"method": "r²SCAN", "program": "our DFT code", "energy_above_hull_meV_per_atom": 30, "magnetic_order": "ferromagnetic"}, "notes_on_the_results": {"notes": ["At Pt2, a coarser mesh of k-points changes the gradient by 6%.", "By Löwdin's projections in our DFT code, Pt1's d orbitals hold 8.92 electrons, and dxy + dx²−y² − (dxz + dyz)/2 − dz² is +0.02, with z along the axis of Vzz; Pt2's d orbitals hold 8.93 electrons, and dxy + dx²−y² − (dxz + dyz)/2 − dz² is −0.04, with z along the axis of Vzz. These counts move charge from anions to cations, so they compare only between sites with like neighbours, and to about 0.03 electron. A positive imbalance makes Vzz more positive, but uneven p orbitals, which aren't counted, often outweigh it.", "The gradient at Pt1 and Pt2 is what is left of large parts that cancel.", "The gradient at Ni is less sure than the known error says. In our repeats of gradients over 0.3 × 10²¹ V/m² that passed our other checks, our DFT code's and VASP's sizes differed by over a quarter at 17 of 48 sites of Ni, against 4% of the sites of most other elements.", "At Ni, Rh1 and Rh2, a coarser mesh of k-points may change the gradient by up to a quarter, or by 0.04 × 10²¹ V/m² where it is small.", "We haven't compared a gradient at Pt1 and Pt2 with measurement, so the known error doesn't cover it.", "Where the asymmetry is near 1, Vzz's sign and axis say little."]}, "run_times": {"this_property": ["Our DFT code, r²SCAN single point with electric field gradients (9 atoms, 3,456 k-points, spin-polarised): 7.5 min on 16 vCPUs (Intel Xeon).", "Our DFT code, r²SCAN single point with electric field gradients on a coarser k-mesh as a check (9 atoms, 1,600 k-points, spin-polarised): 2.1 min on 16 vCPUs (Intel Xeon).", "Our DFT code, r²SCAN single point (9 atoms, 882 k-points, spin-polarised): 87 s on 16 vCPUs (AMD EPYC).", "Together these used 3.0 vCPU-hours."]}}